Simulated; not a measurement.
{"what": "Modifying a surface, as before an etch: added HF, on bare monoclinic ZrO₂(-111)", "coverage": "7 HF molecules in the cell, which is 5.3 per nm², or 7/3 for each (1×1) cell of the unreconstructed face", "series": "The coverage changes, through 1, 2, 4, 7, 9 and 14 in the cell.", "method": "Plane-wave PAW DFT in our DFT code, with a smooth cutoff centred on 570 eV, a Γ-centred 2×2 mesh, a dipole correction, and Gaussian smearing of 0.02 eV, extrapolated to zero. Slabs and gases were relaxed in r²SCAN+rVV10. RPBE, rev-vdW-DF2 and HSE06 are single points on the r²SCAN+rVV10 structures and lattice, and of those only rev-vdW-DF2 has dispersion. The cell keeps the untreated lattice, so a modified layer can be strained. Energies have no zero-point, thermal or spin–orbit terms, and none is a barrier. Each slab's energy had a search for lower electronic states, spin-polarised ones included (a lighter one in HSE06). Each gas is the lowest of a few shapes, in each functional's own lowest spin, which needn't be the measured ground state.", "starting_surface": "Zr₃₆O₇₂, over 133.1 Å². The slab was cut from the bulk crystal, with 3 trilayers, of which the lowest is held. Its back is bare and relaxed.", "search": "Basin hopping with short anneals, on the learned potentials PET-MAD-XS and PET-MAD-S (1.6), which have no spin, tried 13,405 structures, with the added atoms on the surface, in its bonds and beneath it. From the lowest, 200 more were tried on another learned potential. The lowest structures on like materials and with other added elements were also tried here, first on a learned potential. The structure shown was missed by this coverage's own search, and made from the lowest on a material with other elements of the same groups. The surface's own atoms could move, but none was added or lost. A structure didn't count if a molecule had come off (but for a hydride that hydrogen bonds hold), if two like added atoms had bonded, if one lay among the held atoms, or if it stood over 6 Å above the starting top. DFT calculated 21 of them and relaxed 19, with PET-MAD-S choosing the optimiser's steps. The lowest in this cell needn't be the real surface's form, nor one that it can reach.", "known_errors": "This surface's values haven't been checked against measurements. On elemental metals, r²SCAN+rVV10 overbound 14 measured adatoms by a mean 12% of their bonds (0.41 eV), and RPBE erred by 5%. Against nine measured enthalpies of reactions among main-group gases, the bare electronic energies were off by a mean 2% (0.16 eV) in r²SCAN+rVV10, 8% in RPBE, 5% in rev-vdW-DF2 and 2% in HSE06. Against four of tungsten's fluorides, which also lack spin–orbit coupling, r²SCAN+rVV10 overbound by a mean 7% (0.9 eV). Removal energies haven't been checked against measurements, and aren't etch rates. They can jump by several eV between coverages, with how well the hole heals. Of about 1,600 whose remaining atoms another calculation also reached, a fifth were over 10% lower with the rest in its lowest known form. RPBE's removal energies can be far below the others'. In one test each on Si, TiN and HfO₂, relaxing the slabs in RPBE at its own volume raised them by 1, 5 and 19% (up to 0.65 eV), which closed under a fifth of that difference. A second search, twice as hard and from another seed, ended over 0.05 eV a cell above or below the first in 3 of 78 plain overlayers, and in 33 of 76 rebuilt layers. Those 33 differed by a median 3% of the mean reaction energy (0.04 eV), and four by over 10%. On the same structures and one k-point, VASP differed from our DFT code by a mean 0.7% in both 173 reaction energies (0.01 eV) and 100 removal energies (0.03 eV). Lower structures can still have been missed. A rebuilt layer's shift of levels depends on the structure that its search ended in, which all the methods share. In 76 such layers a second search moved it by a mean 22% (0.24 eV) in r²SCAN+rVV10, and by up to 2 eV, with a change of sign. It moved 78 plain overlayers' shifts by a mean 4%, and seven of those by 0.05 to 0.5 eV.", "lowest_structure_in_r²SCAN+rVV10": "Back bonds broken in the cell: 6. Added atoms that lie beneath a neighbour, other than H on N, O or a halogen: 0. Still whole: 0 of the 7 HF. New bonds among the surface's own atoms: 3 Zr–O. Formed, and still on the surface: 3 H₂O (3 bonded to an atom of the surface).", "reaction_energies_eV (negative is downhill)": [{"reaction": "HF(g) → HF(surface, split or whole)", "mean_from_the_starting_surface": {"r²SCAN+rVV10": -1.91, "RPBE": -1.26, "rev-vdW-DF2": -1.7, "HSE06": -1.64}, "methods_on_its_sign": "they agree", "mean_from_4_to_7_in_the_cell": {"r²SCAN+rVV10": -1.75, "RPBE": -1.23, "rev-vdW-DF2": -1.57, "HSE06": -1.58}}], "taking_off_an_atom": {"about": "The energy to take one atom of the surface into the gas, alone or with ligands from within 5 Å. PET-MAD-S ranked up to 12 unlike atoms that have enough within that reach, mostly with only their own and the nearest others, and DFT relaxed what the easiest of those left behind. That had no further search, so each value is an upper bound on its reaction's energy in this cell. A lone atom was taken from a modified site. Bonds and moves are net changes, since a like atom can drop into the hole. Only these products were tried.", "from_this_surface": [{"leaves_as": "ZrF₄(g)", "its_unpaired_electrons_in_r²SCAN+rVV10": 0, "energy_eV": {"r²SCAN+rVV10": 6.99, "RPBE": 3.66, "rev-vdW-DF2": 6.07, "HSE06": 5.71}, "methods_on_the_sign": "they agree", "bonds_cut": {"Zr–O": 5, "Zr–F": 4}, "its_ligands": "It had 1 of its 4 ligands, and took 3 from other atoms.", "atoms_tried": 10, "largest_move_of_the_rest_Å": 1.04, "with_the_rest_in_its_lowest_known_form": {"about": "Another calculation reached a lower structure of the remaining atoms, by taking ZrF₄ off the surface with added HF (7 in the cell), in another structure of that surface. Getting there from this one may take several hops, which weren't calculated.", "energy_eV": {"r²SCAN+rVV10": 6.88, "RPBE": 3.43, "rev-vdW-DF2": 5.92, "HSE06": 5.5}}}, {"leaves_as": "H₂O(g)", "its_unpaired_electrons_in_r²SCAN+rVV10": 0, "energy_eV": {"r²SCAN+rVV10": 1.36, "RPBE": 0.74, "rev-vdW-DF2": 1.22, "HSE06": 1.1}, "methods_on_the_sign": "they agree", "bonds_cut": {"Zr–O": 1}, "its_ligands": "It had 2 of its 2 ligands already.", "atoms_tried": 12, "largest_move_of_the_rest_Å": 0.32}]}, "the_modified_layer": {"about": "All in r²SCAN+rVV10, as means over each group. For the surface's own atoms, two numbers are the values before and after the modification. Bonds are judged by distance. A back bond joins two of the starting surface's atoms, other than H and terminal groups, and counts as broken once it's 25% longer or another atom has gone into it. ICOHP (more negative for a stronger covalent bond, and not a bond energy) and the bond order ICOBI come from our DFT code's own, still provisional projection, and compare only between bonds of the same elements. Bader's charges are left out where their basins are in doubt. Löwdin's depend on the projection, and show only trends.", "added_atoms": [{"atoms": "4 F, bonded to 1 Zr", "height_over_those_Å": 1.95, "Bader_charge_e": -0.76, "Löwdin_charge_e": -0.52, "F–Zr": {"length_Å": 2.021, "ICOHP_eV": -5.08, "ICOBI": 0.6}}, {"atoms": "3 F, bonded to 2 Zr", "height_over_those_Å": 1.29, "Bader_charge_e": -0.77, "Löwdin_charge_e": -0.48, "F–Zr": {"length_Å": 2.152, "range_Å": [2.09, 2.22], "ICOHP_eV": -3.54, "ICOBI": 0.39}}, {"atoms": "7 H, bonded to 1 O", "height_over_those_Å": 0.34, "Bader_charge_e": 0.64, "Löwdin_charge_e": 0.43, "H–O": {"length_Å": 0.978, "ICOHP_eV": -9.1, "ICOBI": 0.74}}], "lowest_and_highest_added_atom_over_the_starting_top_Å": [0.0, 1.48], "mean_distance_to_the_nearest_like_added_atom_Å": {"F": 3.41, "H": 1.87}, "the_surface's_atoms": [{"atoms": "1 O, bonded to 1 H of the added atoms", "rise_Å": 0.11, "Bader_charge_e": [-1.36, -1.32], "change_of_Löwdin_charge_e": 0.06, "back_bonds_an_atom": {"before": 3.0, "kept": 3.0}, "kept_back_bonds": {"to": "Zr", "length_Å": [2.212, 2.329], "ICOHP_eV": [-3.96, -2.68], "ICOBI": [0.568, 0.334]}}, {"atoms": "3 O, bonded to 2 H of the added atoms", "rise_Å": 0.98, "Bader_charge_e": [-1.21, -1.25], "change_of_Löwdin_charge_e": 0.0, "back_bonds_an_atom": {"before": 2.0, "kept": 0.0, "broken": 2.0, "new": {"Zr": 1.0}}}, {"atoms": "8 Zr, bonded to 1 F of the added atoms", "rise_Å": -0.04, "Bader_charge_e": [2.65, 2.7], "change_of_Löwdin_charge_e": 0.04, "back_bonds_an_atom": {"before": 6.4, "kept": 5.8, "broken": 0.6}, "kept_back_bonds": {"to": "O", "length_Å": [2.177, 2.153], "ICOHP_eV": [-3.94, -4.13], "ICOBI": [0.524, 0.539]}}, {"atoms": "1 Zr, bonded to 2 F of the added atoms", "rise_Å": 0.05, "Bader_charge_e": [2.65, 2.75], "change_of_Löwdin_charge_e": 0.07, "back_bonds_an_atom": {"before": 6.0, "kept": 5.0, "broken": 1.0}, "kept_back_bonds": {"to": "O", "length_Å": [2.188, 2.154], "ICOHP_eV": [-3.92, -4.1], "ICOBI": [0.531, 0.529]}}], "broken_back_bonds_in_the_cell": 6}, "levels_eV": {"about": "The edges are the highest filled and lowest empty levels on the mesh, from the vacuum over the top face. The whole slab's are often states of its untreated back, so the upper half's take only levels with a third or more of their weight above about the starting slab's middle, and can jump by 1 eV or more as a level crosses that share. They are a thin slab's, which may be surface states, and aren't the bulk's ionisation energy or electron affinity.", "edges": {"r²SCAN+rVV10": {"before": {"whole_slab": [-6.85, -2.73], "upper_half": [-6.86, -2.73]}, "after": {"whole_slab": [-7.05, -3.02], "upper_half": [-7.39, -3.02]}}, "HSE06": {"before": {"whole_slab": [-7.54, -2.34], "upper_half": [-7.55, -2.34]}, "after": {"whole_slab": [-7.8, -2.68], "upper_half": [-8.15, -2.68]}}}, "rise_of_the_vacuum_level_over_the_held_atoms'_potential": {"r²SCAN+rVV10": 0.2, "RPBE": 0.23, "rev-vdW-DF2": 0.16, "HSE06": 0.26}}, "other_structures": {"others_that_r²SCAN+rVV10_relaxed_to_within_0.01_to_0.2_eV_a_cell": 1, "some_with_other_sites_or_bonds (which needn't be the next lowest)": [{"r²SCAN+rVV10_energy_above_this_one_eV_a_cell": 0.07, "added_atoms": "7 H bonded to 1 O; 3 F bonded to 1 Zr; 3 F bonded to 2 Zr; 1 F bonded to 3 Zr. Broken bonds of the surface's own: 5. New ones: 1."}, {"r²SCAN+rVV10_energy_above_this_one_eV_a_cell": 0.46, "added_atoms": "7 H bonded to 1 O; 4 F bonded to 2 Zr; 3 F bonded to 1 Zr. Broken bonds of the surface's own: 5. New ones: 2."}, {"r²SCAN+rVV10_energy_above_this_one_eV_a_cell": 1.01, "added_atoms": "6 F bonded to 1 Zr; 6 H bonded to 1 O; 1 F bonded to 1 H and 1 Zr; 1 H bonded to 1 F. Broken bonds of the surface's own: 0."}]}, "structure": {"about": "Relaxed in r²SCAN+rVV10, in Cartesian Å, and without its 63 deepest atoms.", "cell": [[11.97, 0.0, 0.0], [-4.981, 11.115, 0.0], [0.0, 0.0, 28.0]], "added": ["H -1.06 6.11 12.28", "H 10.94 0.83 12.06", "H 8.50 2.99 12.00", "H 0.36 6.66 11.97", "H 6.87 3.06 11.93", "F 10.20 3.50 11.92", "H 6.87 10.69 11.86", "F 5.10 3.46 11.72", "F 1.90 6.15 11.54", "F -3.61 10.15 11.42", "H 4.19 5.29 11.33", "F 6.69 6.39 10.82", "F 0.47 2.61 10.82", "F 1.08 10.05 10.81"], "others": ["O -0.60 6.88 11.92", "O 5.93 11.01 11.83", "O 7.69 2.63 11.60", "O 4.12 5.50 10.38", "O 3.30 1.64 10.30", "O 3.95 9.15 10.29", "O -2.42 5.50 10.28", "O -1.55 9.10 10.12", "O 9.68 1.65 10.04", "Zr -1.31 3.63 9.96", "O 6.43 8.95 9.85", "Zr -0.60 10.97 9.82", "O 5.77 1.46 9.82", "Zr 5.11 7.42 9.79", "Zr 4.58 3.22 9.77", "O 0.05 5.19 9.75", "Zr -1.15 7.07 9.69", "Zr 5.20 10.79 9.67", "Zr 1.95 5.79 9.55", "Zr -3.59 9.52 9.51", "O 0.87 7.64 9.45", "Zr 7.70 2.07 9.43", "O 6.53 3.92 9.38", "O 0.21 0.23 9.30", "Zr 2.19 9.19 9.20", "Zr 1.50 1.78 9.20", "Zr 7.82 5.50 9.19", "O 2.56 3.83 8.99", "O -3.20 7.52 8.90", "O 8.09 0.05 8.88", "O 3.30 7.30 8.68", "O 8.95 3.68 8.66", "O -2.34 11.04 8.62", "O -0.19 2.82 8.35", "O 6.10 6.57 8.30", "O 0.47 10.24 8.30", "O 4.53 2.90 7.66", "O -1.13 6.66 7.65", "O 5.18 10.31 7.65", "O 1.66 5.69 7.30", "O 7.32 1.99 7.28", "O -3.99 9.40 7.27", "O 1.83 1.90 7.09", "O 2.47 9.26 7.09", "O 8.11 5.60 7.08"]}, "run_times": ["r²SCAN+rVV10 relaxation of the starting surface in our DFT code, with other functionals' single points (108 atoms): 527 s on 16 vCPUs (AMD EPYC).", "r²SCAN+rVV10 relaxations of a gas in our DFT code, with other functionals' single points, 3 runs (2 to 5 atoms): 324 to 1,851 s each on 8 vCPUs (AMD EPYC, Intel Xeon).", "relaxations with the treatment undone, on the learned potential PET-MAD-S (1.6): 48 s on 16 vCPUs (AMD EPYC 9755).", "HSE06 single points in our DFT code, from r²SCAN+rVV10's states (108 atoms): 49 s on one H200.", "basin hopping on the learned potentials PET-MAD-XS and PET-MAD-S (1.6), 2 runs (122 atoms): 3,111 to 3,989 s each on 16 vCPUs (AMD EPYC, Intel Xeon).", "random changes to structures, with no calculation: 7 s on 4 vCPUs (AMD EPYC).", "relaxations with a learned potential, and not DFT, 3 runs (122 atoms): 2 to 32 s each on one shared H100.", "r²SCAN+rVV10 relaxations of a coverage's candidates in our DFT code, with other functionals' single points, 2 runs (122 atoms): 1,337 to 3,675 s each on 16 vCPUs (AMD EPYC, AMD EPYC 9755).", "r²SCAN+rVV10 relaxations of the surfaces that products leave behind, in our DFT code, with other functionals' single points (117 atoms): 2,870 s on 16 vCPUs (Intel Xeon Platinum 8488C).", "HSE06 single points in our DFT code, from r²SCAN+rVV10's states (122 atoms): 119 s on one H100."]}